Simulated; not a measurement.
{"material": "Fm-3m LaH₂(111) on Fm-3m PoO₂(111)", "family": "metals on semiconductors and insulators", "design": {"substrate": "PoO2", "film": "LaH2", "fit": 1}, "method": "One abrupt interface between two stoichiometric slabs in vacuum, at 0 K, with the film strained to the substrate. Indices are on the axes of each space group's standard setting. Each crystal was relaxed beforehand in r²SCAN+rVV10 in VASP. The learned potential PET-MAD ranked its faces and endings, and with D3 chose the arrangement, and but for magnetic metals and some other magnets set the film's thinning and inner displacements and each slab's far face, which DFT holds as they are. r²SCAN+rVV10 in our DFT code (PAW, 480 eV, dipole correction) relaxed up to 6 Å on each side of the interface, and the same atoms of each slab alone, for up to three pairs of endings. The values are those of the pair with the highest work of separation less the cost of its two cuts, which is the potential's less what the bare slabs gain in DFT. Band edges are those of the unstrained bulk crystals in HSE06, plus any spin–orbit shift, lined up by the atoms' potentials in each slab's middle, and followed to the interface along any field there. The spin–orbit shifts of PoO₂ are HSE06's own, on that build. They're how far the whole zone's edges move, against the mean potential, when the coupling is turned on.", "check_against_measurements": {"summary": "The barriers were compared with published measurements on 249 pairs, whatever face was measured and with a pair's two barriers related by its measured gap, and were 0.45 eV off for electrons and 0.53 for holes (root mean square), with the largest misses on wide gaps. Their differences between two substrates under one metal beat predicting none, though for electrons only narrowly without the gaps of over 5 eV, but those between two metals on one substrate didn't: they were 0.44 eV off against 0.38, though 70% of those measured at 0.2 eV or more had the right sign. The works were compared with those of 62 pairs, mostly from liquid drops on ceramics or glass and then raised by 28% (the median by which the solid metals' calculated surface energies exceed their liquids' measured surface tensions), and were 0.76 J/m² too high on average, most of all on nitrides, SiC and diamond, and their differences were worse than predicting none (1.04 against 0.54 J/m²). The dipole is unchecked. Where two metals' barriers were calculated to differ by 0.65 eV or more, the measured difference was typically a third of that, so a ranking of metals is the calculation's, and may not hold in real contacts. The 25 electron barriers that were calculated at 0.6 eV or less, with 1.5 eV or more for holes, were 0.5 eV too low on average. About a fifth of the library was added after this comparison: most of its magnets, ordered alloys and semimetals, every crystal of over 24 atoms, and those with Pr, Nd or a noble gas. Eleven electron barriers with those metals, seven of them Cr's, were then 0.77 eV off, or 0.43 without Cr on BN, which was 2.2 eV too low. Three more were stopped unfinished.", "properties": {"electron barrier": {"bar": "missed, with an error in a change of substrate of 0.63 eV, against a bar of 0.40 and 1.31 for predicting no change", "least_change_taken_as_resolved": "0.65 eV"}, "hole barrier": {"bar": "missed, with an error in a change of substrate of 0.80 eV, against a bar of 0.40 and 1.71 for predicting no change", "least_change_taken_as_resolved": "0.8 eV"}}, "failed": {"a barrier's change between two metals on one substrate": "an error of 0.44 eV, against a bar of 0.40 and 0.38 for predicting no change", "work of separation": "an error in a change of 1.04 J/m², against a bar of 0.45 and 0.54 for predicting no change"}}, "known_limit": "Against measurements of liquid metals on crystals with a gap, this method's works of separation did worse than predicting no change. They are those of ideal, clean faces, and can be many times the measured ones, above all on diamond, SiC and nitrides. Our DFT code often warns that a k-mesh, which is shifted off Γ, lacks the crystal's symmetry. For 107 bulk crystals with that warning, the HSE06 gaps were within 0.1 eV of VASP's. Its effect on the slabs is untested.", "warnings": ["Nothing tests how far the two crystals would react in time, or whether this interface could be grown. Other faces, endings or oxygen contents can give very different values."], "caution": "Some of these results are doubtful; see the notes after them.", "substrate": {"formula": "PoO2", "space_group": "Fm-3m", "lattice_lengths_A": [5.439, 5.439, 5.439], "face": "(111)", "cells_in_the_ending": 1, "outer_planes_before_relaxing": "O, Po at 0.8 Å, O at 1.6 Å", "on_the_relaxed_bare_face": "each element's outermost atom lies at a depth of 0.0 Å for O and 0.8 Å for Po", "hse06_gap_eV": 1.88, "r2scan_rvv10_gap_without_spin_orbit_coupling_eV": 1.92, "spin_orbit_coupling_included": true, "bare_ionisation_energy_eV": 6.94, "bare_electron_affinity_eV": 5.07}, "film": {"formula": "LaH2", "space_group": "Fm-3m", "lattice_lengths_A": [5.651, 5.651, 5.651], "face": "(111)", "cells_in_the_ending": 1, "outer_planes_before_relaxing": "H, La at 0.8 Å, H at 1.6 Å", "on_the_relaxed_bare_face": "each element's outermost atom lies at a depth of 0.0 Å for H and 1.0 Å for La", "note": "The lattice lengths are the unstrained crystal's, and the bare levels the strained film's.", "bare_work_function_eV": 2.81}, "fit": "1 cell of LaH₂(111) on 1 of PoO₂(111), with [1-10] along [10-1], in 12.8 Å² and 30 atoms; the film is strained by −3.8% and −3.8% in the plane and +1.8% along its normal", "values": {"electron_barrier_eV": null, "hole_barrier_eV": null, "work_of_separation_J_per_m2": 2.61, "shortest_distance_across_A": 2.48, "interface_dipole_eV": null}, "standard_errors": {"electron_barrier_eV": null, "hole_barrier_eV": null, "interface_dipole_eV": null}, "definitions": {"electron_barrier_eV": "The substrate's conduction edge less the Fermi level.", "hole_barrier_eV": "The Fermi level less the substrate's valence edge.", "work_of_separation_J_per_m2": "The energy to part the interface into two relaxed slabs, with the film still strained.", "shortest_distance_across_A": "The shortest distance between an atom of the substrate and one of the film.", "interface_dipole_eV": "How far joining raises the film's levels against the substrate's, from where a common vacuum level puts them.", "standard_errors": "Rough allowances for tied endings, a field in a slab, charge in r²SCAN's bands or a semimetal's gap on the k-mesh. They aren't statistical, and leave out the method's own error."}, "search": ["the learned potential PET-MAD, with D3's dispersion, relaxed 32 placings, and has a work of separation of 3.72 J/m² for this one", "PoO₂ ends, before relaxing and in one cell of its face, in O, Po at 0.8 Å, O at 1.6 Å", "LaH₂ ends, before relaxing and in one cell of its face, in H, La at 0.8 Å, H at 1.6 Å"], "other_endings": [], "bonding": "shortest distance across 2.48 Å (H–O, the film's atom first); contacts within 1.17 times their covalent radii and 0.7 Å of both atoms' shortest: La–O 23.4 per nm² at 2.54–2.58 Å", "structure": {"cell_A": [[3.846, 0.0, 0.0], [-1.923, 3.331, 0.0], [0.0, 0.0, 44.8]], "symbols": "O Po O O Po O O Po O O Po O O Po O O Po O H La H H La H H La H H La H", "substrate_atoms": 18, "positions_from_the_learned_potential_A": [[3.73, 0.06, 7.13], [2.08, 1.03, 7.89], [-0.15, 2.3, 8.72], [1.99, 1.06, 10.15], [-0.13, 2.32, 11.01], [-1.88, 3.3, 11.79], [0.0, 2.22, 13.41], [0.0, -0.0, 14.19], [1.92, 1.11, 14.98], [0.0, -0.0, 16.55], [1.92, 1.11, 17.33], [0.0, 2.22, 18.12], [1.92, 1.1, 19.81], [0.0, 2.23, 20.33], [1.92, 3.32, 21.5], [0.0, 2.29, 23.2], [1.92, 3.25, 23.57], [1.92, 1.42, 25.25], [1.92, 1.35, 37.67], [0.0, 2.46, 36.69], [-0.0, 0.24, 35.86], [0.0, 2.46, 34.35], [0.01, 0.24, 33.43], [1.93, 1.35, 32.53], [0.0, 0.24, 30.99], [1.93, 1.35, 30.12], [0.01, 2.46, 29.15], [1.92, 1.35, 27.8], [0.0, 2.45, 26.59], [-0.0, 0.24, 27.09]], "relaxed_positions_A": [[3.73, 0.06, 7.13], [2.08, 1.03, 7.89], [-0.15, 2.3, 8.72], [1.99, 1.06, 10.15], [-0.13, 2.32, 11.01], [-1.88, 3.3, 11.79], [0.0, 2.22, 13.41], [0.0, 0.0, 14.19], [1.92, 1.11, 14.98], [0.0, 0.0, 16.55], [1.92, 1.11, 17.33], [0.0, 2.22, 18.12], [1.93, 1.17, 19.65], [-0.01, 2.12, 20.45], [1.93, 3.39, 21.23], [-0.0, 2.24, 22.93], [1.91, 2.89, 23.6], [1.89, 2.05, 25.66], [1.89, 2.06, 37.97], [-0.03, 3.17, 36.98], [-0.03, 0.95, 36.16], [-0.03, 3.17, 34.65], [-0.02, 0.95, 33.73], [1.9, 2.06, 32.83], [-0.03, 0.95, 31.29], [1.89, 2.06, 30.41], [-0.03, 3.17, 29.48], [1.89, 2.07, 28.13], [-0.03, 3.18, 26.93], [-0.03, 0.96, 27.6]], "largest_force_eV_per_A": 0.073}, "notes_on_the_results": {"warnings": ["The slab of PoO₂ carries a field. The values are less sure for that.", "The joined cell has rearranged, moving an atom of O in PoO₂ by 1.6 Å and an atom of H in LaH₂ by 1.4 Å, and another search could end elsewhere.", "The crystals have begun to react or mix, and the values include that. These atoms have lost at least half of their shortest bonds to their own crystal, and are bonded to the other: 1 O of PoO₂ (from Po to La).", "PoO₂ relaxed to a volume 10% under that of the measured structure from which it started.", "The comparison with measurements had no search of the whole zone, and took every spin–orbit shift from r²SCAN, so it doesn't test how the edges of PoO₂ are found here."], "why_null": "Values of electron_barrier_eV, hole_barrier_eV and interface_dipole_eV that aren't known to be sound are left out."}, "run_times": ["structure search with the learned potential PET-MAD and D3 (30 atoms): 87 s on 16 vCPUs (AMD EPYC).", "r²SCAN+rVV10 potentials and edges of a bulk crystal in our DFT code (3 atoms): 3 s on 16 vCPUs (AMD EPYC).", "HSE06 band edges of a bulk crystal in our DFT code (3 atoms): 12 s on 16 vCPUs (AMD EPYC).", "r²SCAN+rVV10 relaxation of a slab in our DFT code, 3 runs (18 to 30 atoms): 76 to 1,038 s each on 16 vCPUs (AMD EPYC, Intel Xeon).", "r²SCAN+rVV10 single point of a slab in our DFT code, 2 runs (18 to 30 atoms): 49 to 237 s each on 16 vCPUs (Intel Xeon).", "r²SCAN+rVV10 relaxation of a slab in our DFT code (12 atoms): 20 s on 16 vCPUs (Intel Xeon).", "r²SCAN+rVV10 single point of a slab in our DFT code (12 atoms): 13 s on 16 vCPUs (Intel Xeon).", "HSE06 band edges of PoO₂, at listed points and over the zone, in our DFT code (3 atoms): 7 s on 16 vCPUs (AMD EPYC).", "HSE06 band edges of PoO₂ over the zone, without and with spin–orbit coupling, each started from r²SCAN, in our DFT code (3 atoms): 23 s on 16 vCPUs (Intel Xeon)."]}